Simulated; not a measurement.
{"formula": "Ba4CaPu3O12", "space_group": "C2/m", "property": "magnetic ordering temperature, exchange couplings and magnons", "method": {"name": "r²SCAN+U (U = 1 eV on Pu) fit to collinear orders' energies, with a classical Monte Carlo", "program": "The DFT code and UppASD 6.0.2", "known_error": "Our tests had too few crystals with such spins to give its error."}, "notes": ["These values belong to the calculated collinear order, which may well not be the real one, and another order would have others.", "The couplings are from the energies of collinear orders, with the relaxed crystal held. 23 runs were made, in cells of up to 40 atoms. The k-meshes have 16 to 27 points.", "The Curie–Weiss temperature is much rougher than an ordering temperature, and can have the wrong sign where couplings compete.", "With a U the couplings and magnons may still be too strong. Classical spins order too low, which can hide that in the temperature.", "An element's sites are numbered as they come in the structure.", "The remaining notes are on the crystal's structure and ground state.", "The crystal's structure is within 0.1 Å of space group I4/m.", "With spin–orbit coupling a gap in r²SCAN+U is usually too narrow, so it needn't be nearer the real one than the gap without.", "r²SCAN+U can choose the wrong magnetic order, or give one to a crystal that really has none.", "With a U, an order of the f orbitals can distort a crystal far more than it really does."], "caution": "The crystal's structure or ground state is in some doubt; see the notes after the results.", "structure": {"cell": {"a": 12.193, "b": 8.876, "c": 8.628, "beta": 134.85}, "sites": [["Ba", "4e", 0.25, 0.25, 0], ["Ba", "4f", 0.25, 0.25, 0.5], ["Ca", "2a", 0, 0, 0], ["Pu", "2b", 0, 0.5, 0], ["Pu", "2c", 0, 0, 0.5], ["Pu", "2d", 0, 0.5, 0.5], ["O", "4g", 0, 0.2601, 0], ["O", "4h", 0, 0.2504, 0.5], ["O", "4i", 0.0469, 0, 0.3138], ["O", "4i", 0.2435, 0, 0.7939], ["O", "4i", 0.268, 0, 0.219], ["O", "4i", 0.4452, 0, 0.6883]], "relaxed_in": "r²SCAN+U (U = 1 eV on Pu)", "starting_structure": "a calculated one from the Alexandria database"}, "values": {"curie_temperature_K": null}, "ground_state": {"method": "r²SCAN+U", "program": "dft", "energy_above_hull_meV_per_atom": 0, "magnetic_order": "ferrimagnetic"}, "notes_on_the_results": {"notes": ["Because of the f moments of Pu, none of the figures below is given as a value.", "They are fitted to E = −Σ J e·e over pairs of unit vectors, so a positive J favours parallel spins. There are 16 couplings, out to 8.6 Å, which take in those of longer bonds. Of the couplings, 6 are too small to tell from none, and taken as none. The fit misses the energies by 0.03 meV per spin, where those energies span 13 meV per spin. The spins are Pu3 3.0, Pu1 4.0 and Pu2 3.0 μB, by the orders' net moments. Spin–orbit coupling is left out, and the functional describes the f moments of Pu badly, so what follows may be far from the truth.", "The chief couplings in meV, each with the first atom's number of such neighbours and how their spins lie: Pu3–Pu1 −3.63 (2 at 4.31 Å, opposed), +0.04 (4 at 6.19 Å, opposed); Pu1–Pu2 +1.32 (2 at 4.32 Å, parallel), +0.06 (4 at 6.19 Å, parallel); Pu3–Pu2 −4.73 (2 at 4.44 Å, opposed), −0.09 (2 at 6.10 Å, opposed), −0.05 (2 at 6.12 Å, opposed); Pu3–Pu3 −0.33 (2 at 8.63 Å, parallel); Pu1–Pu1 −4.87 (2 at 8.63 Å, parallel); Pu2–Pu2 −0.18 (2 at 8.63 Å, parallel).", "All of one atom's couplings add up to: Pu3 +16.2, Pu1 +0.23, Pu2 +12.2 meV. In such a sum each counts as positive where it favours this order. In the model, parallel spins lie 11 meV per spin above this order, with the structure held.", "Cooled in UppASD, the model ends in a spiral or canted state, 1.5 meV per spin below this order. That gain is 23.6% of the cooled state's energy. In that state the Pu3–Pu1 pairs at 4.31 Å that are opposed in this order have a mean cosine of −0.36, and the Pu1–Pu1 pairs at 8.63 Å that are parallel in this order have a mean cosine of −0.74.", "In a classical Monte Carlo (UppASD) the cooled state orders at 22 K, against 48 K in mean field. That state isn't the collinear order that was calculated. The Curie–Weiss temperature is −50 K for these classical spins. In a ferrimagnet the Curie–Weiss temperature describes only the susceptibility far above the transition, and says little about the transition itself.", "With the same couplings, quantum spins that all had one S would have mean-field and Curie–Weiss temperatures (S + 1)/S times as large as these classical ones. But the model's moments differ in size, and if the real spins do too, no such factor holds.", "The remaining notes are on the crystal's structure and ground state.", "The crystal's relaxation moved far from the starting structure.", "The crystal's relaxation began in space group Im-3m with 20 atoms in the primitive cell, and didn't keep that symmetry.", "The ground state's moments on plutonium are the spins alone, without the orbital moments that spin–orbit coupling brings. The real moments on plutonium, and their order, may be quite different, or they may vanish."]}, "run_times": {"this_property": ["r²SCAN+U single point, 23 runs (spin-polarised): from 39 s (20 atoms, 3×3×3 k-mesh) to 28 min (40 atoms, 18 k-points) on 16 vCPUs, summing to 2.7 h.", "UppASD, classical Heisenberg Monte Carlo temperature scan with the model's ground state (3 spins and 21 couplings per cell, supercells of some thousands of spins): 34 s on 16 vCPUs (AMD EPYC).", "Together these used 43 vCPU-hours."]}}